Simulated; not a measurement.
{"material": "amorphous Ti₀.₆Sr₀.₄O₁.₆ on GaN", "family": "amorphous insulators on GaN and silicon carbide", "design": {"channel": "GaN", "host": "Ti", "guest": "Sr", "share": 0.4, "nitrogen": 0}, "what": "one periodic stack of amorphous Ti₀.₆Sr₀.₄O₁.₆ and GaN(0001), with two interfaces", "formula": "Ga120Sr16Ti24H18N120O73", "method": "Quenched from the melt with the learned potential PET-MAD, and partly relaxed in r²SCAN with the channel's inner planes held. The barriers use this stack's line-up, HSE06 edges for the channel, and dielectric-dependent PBE0 edges for the vibrating glass. The channel is two mirrored halves, whose backs are capped with hydrogen and face each other across a gap.", "check_against_measurements": {"summary": "Barriers for holes were compared with 18 photoemission values from three groups, mostly of simple oxides on GaN. A change of insulator within one group's values was 0.63 eV off, against 1.03 eV for predicting no change, but among the metal oxides alone it was hardly better than predicting no change. Barriers for electrons failed the same check (1.6 eV off, no better than no change), and oxynitrides, the interface's own dipole and the other properties are unchecked.", "properties": {"barrier for holes": {"bar": "missed, with an error in a change of 0.63 eV, where 0.5 was allowed and predicting no change gives 1.03", "least_change_taken_as_resolved": "0.65 eV"}}, "failed": {"barrier for electrons": "an error in a change of 1.63 eV, against a bar of 0.50 and 1.60 for predicting no change"}}, "known_limit": "Against 12 measured cases on GaN and SiC, ten of this method's conduction edges were within about 0.8 eV, as often high as low. MgO's was about 3 eV too low, and that of an oxide of Al and Ti 1.5 eV too high. So a change in the barrier for electrons between insulators was no better than predicting none.", "caveats": ["By our own rule, a cell is partly crystallised if its cations' strongest Bragg peak is over half a perfect crystal's. Glassy ones have 0.15 to 0.4 of it, and some lie between.", "The hybrid's gaps of these glasses can miss those of real films by about 2 eV either way. Silica's is 9.9 eV against a measured 8.9 (Afanas'ev and Stesmans, 2000), and MgO's barriers on GaN are 2.3 eV for holes and 0.1 for electrons, against a measured 1.2 and 2.8 (Supardan and colleagues, 2019)."], "against_photoemission": "This very pair wasn't compared. In the check's TiO₂ on GaN, the insulator's conduction edge over the channel's valence edge is 0.53 eV above one group's measured value, and the barrier for holes is 0.34 eV above one group's measured value. This design may miss by another amount.", "quench_ps": 13.8, "partly_crystallised": false, "strongest_bragg_peak_of_the_cations": 0.194, "barriers_ev": {"electrons": 1.152, "holes": 1.31}, "r2scan_gap_at_one_k_point_ev": 2.429, "largest_force_left_ev_angstrom": 0.104, "structure_from_learned_potential": {"lattice_angstrom": [[9.567, 5.524, 0.0], [-9.567, 5.524, 0.0], [0.0, 0.0, 47.669]], "sites_fractional": [["Ga", 0.0003, 0.5026, 0.5886], ["Ga", 0.1671, 0.8337, 0.5848], ["Ga", 0.9977, 0.0017, 0.5881], ["Ga", 0.1664, 0.3344, 0.5872], ["Ga", 0.3363, 0.6656, 0.5881], ["Ga", 0.3338, 0.1652, 0.5899], ["Ga", 0.4994, 0.4988, 0.5888], ["Ga", 0.6617, 0.832, 0.5888], ["Ga", 0.4971, 0.9981, 0.5905], ["Ga", 0.6638, 0.3295, 0.59], ["Ga", 0.8288, 0.6646, 0.5842], ["Ga", 0.8332, 0.1675, 0.5906], ["N", 0.1678, 0.665, 0.5748], ["N", 0.3346, 0.0014, 0.5747], ["N", 0.1669, 0.166, 0.5759], ["N", 0.3337, 0.498, 0.5746], ["N", 0.4984, 0.836, 0.5748], ["N", 0.4998, 0.333, 0.5757], ["N", 0.6621, 0.6664, 0.5742], ["N", 0.8306, 0.0007, 0.5761], ["N", 0.6661, 0.1642, 0.5766], ["N", 0.8304, 0.4955, 0.5752], ["N", 0.9984, 0.8353, 0.5737], ["N", 0.9974, 0.3331, 0.5752], ["Ga", 0.167, 0.6656, 0.5338], ["Ga", 0.3349, 0.0013, 0.534], ["Ga", 0.1673, 0.1664, 0.5344], ["Ga", 0.3338, 0.4999, 0.5339], ["Ga", 0.4998, 0.8344, 0.5342], ["Ga", 0.5002, 0.3334, 0.5346], ["Ga", 0.665, 0.6667, 0.5336], ["Ga", 0.8327, 0.0003, 0.5346], ["Ga", 0.6667, 0.166, 0.535], ["Ga", 0.8327, 0.498, 0.534], ["Ga", 1.0, 0.8343, 0.5332], ["Ga", 0.999, 0.3328, 0.5343], ["N", 0.0, 0.5, 0.5207], ["N", 0.1667, 0.8333, 0.5207], ["N", 0.0, 0.0, 0.5207], ["N", 0.1667, 0.3333, 0.5207], ["N", 0.3333, 0.6667, 0.5207], ["N", 0.3333, 0.1667, 0.5207], ["N", 0.5, 0.5, 0.5207], ["N", 0.6667, 0.8333, 0.5207], ["N", 0.5, 0.0, 0.5207], ["N", 0.6667, 0.3333, 0.5207], ["N", 0.8333, 0.6667, 0.5207], ["N", 0.8333, 0.1667, 0.5207], ["Ga", 0.0, 0.5, 0.4796], ["Ga", 0.1667, 0.8333, 0.4796], ["Ga", 0.0, 0.0, 0.4796], ["Ga", 0.1667, 0.3333, 0.4796], ["Ga", 0.3333, 0.6667, 0.4796], ["Ga", 0.3333, 0.1667, 0.4796], ["Ga", 0.5, 0.5, 0.4796], ["Ga", 0.6667, 0.8333, 0.4796], ["Ga", 0.5, 0.0, 0.4796], ["Ga", 0.6667, 0.3333, 0.4796], ["Ga", 0.8333, 0.6667, 0.4796], ["Ga", 0.8333, 0.1667, 0.4796], ["N", 0.1667, 0.6667, 0.4662], ["N", 0.3333, 1.0, 0.4662], ["N", 0.1667, 0.1667, 0.4662], ["N", 0.3333, 0.5, 0.4662], ["N", 0.5, 0.8333, 0.4662], ["N", 0.5, 0.3333, 0.4662], ["N", 0.6667, 0.6667, 0.4662], ["N", 0.8333, 1.0, 0.4662], ["N", 0.6667, 0.1667, 0.4662], ["N", 0.8333, 0.5, 0.4662], ["N", 0.0, 0.8333, 0.4662], ["N", 1.0, 0.3333, 0.4662], ["Ga", 0.1667, 0.6667, 0.4251], ["Ga", 0.3333, 1.0, 0.4251], ["Ga", 0.1667, 0.1667, 0.4251], ["Ga", 0.3333, 0.5, 0.4251], ["Ga", 0.5, 0.8333, 0.4251], ["Ga", 0.5, 0.3333, 0.4251], ["Ga", 0.6667, 0.6667, 0.4251], ["Ga", 0.8333, 1.0, 0.4251], ["Ga", 0.6667, 0.1667, 0.4251], ["Ga", 0.8333, 0.5, 0.4251], ["Ga", 0.0, 0.8333, 0.4251], ["Ga", 1.0, 0.3333, 0.4251], ["N", 0.0, 0.5, 0.4117], ["N", 0.1667, 0.8333, 0.4117], ["N", 0.0, 0.0, 0.4117], ["N", 0.1667, 0.3333, 0.4117], ["N", 0.3333, 0.6667, 0.4117], ["N", 0.3333, 0.1667, 0.4117], ["N", 0.5, 0.5, 0.4117], ["N", 0.6667, 0.8333, 0.4117], ["N", 0.5, 0.0, 0.4117], ["N", 0.6667, 0.3333, 0.4117], ["N", 0.8333, 0.6667, 0.4117], ["N", 0.8333, 0.1667, 0.4117], ["Ga", 0.0, 0.5, 0.3707], ["Ga", 0.1667, 0.8333, 0.3707], ["Ga", 0.0, 0.0, 0.3707], ["Ga", 0.1667, 0.3333, 0.3707], ["Ga", 0.3333, 0.6667, 0.3707], ["Ga", 0.3333, 0.1667, 0.3707], ["Ga", 0.5, 0.5, 0.3707], ["Ga", 0.6667, 0.8333, 0.3707], ["Ga", 0.5, 0.0, 0.3707], ["Ga", 0.6667, 0.3333, 0.3707], ["Ga", 0.8333, 0.6667, 0.3707], ["Ga", 0.8333, 0.1667, 0.3707], ["N", 0.1667, 0.6667, 0.3572], ["N", 0.3333, 1.0, 0.3572], ["N", 0.1667, 0.1667, 0.3572], ["N", 0.3333, 0.5, 0.3572], ["N", 0.5, 0.8333, 0.3572], ["N", 0.5, 0.3333, 0.3572], ["N", 0.6667, 0.6667, 0.3572], ["N", 0.8333, 1.0, 0.3572], ["N", 0.6667, 0.1667, 0.3572], ["N", 0.8333, 0.5, 0.3572], ["N", 0.0, 0.8333, 0.3572], ["N", 1.0, 0.3333, 0.3572], ["H", 0.3333, 1.0, 0.3358], ["H", 0.1667, 0.1667, 0.3358], ["H", 0.3333, 0.5, 0.3358], ["H", 0.5, 0.8333, 0.3358], ["H", 0.6667, 0.6667, 0.3358], ["H", 0.6667, 0.1667, 0.3358], ["H", 0.8333, 0.5, 0.3358], ["H", 0.0, 0.8333, 0.3358], ["H", 1.0, 0.3333, 0.3358], ["Ga", 0.9991, 0.4994, 0.9995], ["Ga", 0.1642, 0.8299, 0.0008], ["Ga", 0.9992, 0.9962, 0.9997], ["Ga", 0.1631, 0.3336, 0.9993], ["Ga", 0.332, 0.6654, 0.9988], ["Ga", 0.3319, 0.1683, 0.9987], ["Ga", 0.4986, 0.4999, 0.0024], ["Ga", 0.6651, 0.834, 0.0004], ["Ga", 0.4994, 0.9972, 0.0004], ["Ga", 0.6645, 0.3295, 0.0002], ["Ga", 0.8335, 0.6653, 0.0017], ["Ga", 0.8354, 0.1673, 0.001], ["N", 0.1662, 0.6644, 0.0136], ["N", 0.332, 0.0004, 0.0123], ["N", 0.1643, 0.1665, 0.0125], ["N", 0.33, 0.499, 0.0133], ["N", 0.4974, 0.8303, 0.0136], ["N", 0.4985, 0.3317, 0.0135], ["N", 0.6673, 0.6681, 0.0144], ["N", 0.8337, 0.9986, 0.0133], ["N", 0.666, 0.1634, 0.0139], ["N", 0.8316, 0.4969, 0.0133], ["N", 0.9996, 0.8317, 0.0145], ["N", 0.9994, 0.3348, 0.0142], ["Ga", 0.1667, 0.666, 0.0543], ["Ga", 0.3333, 0.0004, 0.0539], ["Ga", 0.1664, 0.1669, 0.0538], ["Ga", 0.3322, 0.5001, 0.0543], ["Ga", 0.4995, 0.8325, 0.0544], ["Ga", 0.4998, 0.3327, 0.0544], ["Ga", 0.6671, 0.6674, 0.0549], ["Ga", 0.8336, 0.9998, 0.0543], ["Ga", 0.6669, 0.1662, 0.0545], ["Ga", 0.8335, 0.4993, 0.0543], ["Ga", 0.0001, 0.8334, 0.0549], ["Ga", 0.0003, 0.3339, 0.0546], ["N", 0.0, 0.5, 0.0679], ["N", 0.1667, 0.8333, 0.0679], ["N", 0.0, 0.0, 0.0679], ["N", 0.1667, 0.3333, 0.0679], ["N", 0.3333, 0.6667, 0.0679], ["N", 0.3333, 0.1667, 0.0679], ["N", 0.5, 0.5, 0.0679], ["N", 0.6667, 0.8333, 0.0679], ["N", 0.5, 0.0, 0.0679], ["N", 0.6667, 0.3333, 0.0679], ["N", 0.8333, 0.6667, 0.0679], ["N", 0.8333, 0.1667, 0.0679], ["Ga", 0.0, 0.5, 0.109], ["Ga", 0.1667, 0.8333, 0.109], ["Ga", 0.0, 0.0, 0.109], ["Ga", 0.1667, 0.3333, 0.109], ["Ga", 0.3333, 0.6667, 0.109], ["Ga", 0.3333, 0.1667, 0.109], ["Ga", 0.5, 0.5, 0.109], ["Ga", 0.6667, 0.8333, 0.109], ["Ga", 0.5, 0.0, 0.109], ["Ga", 0.6667, 0.3333, 0.109], ["Ga", 0.8333, 0.6667, 0.109], ["Ga", 0.8333, 0.1667, 0.109], ["N", 0.1667, 0.6667, 0.1224], ["N", 0.3333, 1.0, 0.1224], ["N", 0.1667, 0.1667, 0.1224], ["N", 0.3333, 0.5, 0.1224], ["N", 0.5, 0.8333, 0.1224], ["N", 0.5, 0.3333, 0.1224], ["N", 0.6667, 0.6667, 0.1224], ["N", 0.8333, 1.0, 0.1224], ["N", 0.6667, 0.1667, 0.1224], ["N", 0.8333, 0.5, 0.1224], ["N", 0.0, 0.8333, 0.1224], ["N", 1.0, 0.3333, 0.1224], ["Ga", 0.1667, 0.6667, 0.1635], ["Ga", 0.3333, 1.0, 0.1635], ["Ga", 0.1667, 0.1667, 0.1635], ["Ga", 0.3333, 0.5, 0.1635], ["Ga", 0.5, 0.8333, 0.1635], ["Ga", 0.5, 0.3333, 0.1635], ["Ga", 0.6667, 0.6667, 0.1635], ["Ga", 0.8333, 1.0, 0.1635], ["Ga", 0.6667, 0.1667, 0.1635], ["Ga", 0.8333, 0.5, 0.1635], ["Ga", 0.0, 0.8333, 0.1635], ["Ga", 1.0, 0.3333, 0.1635], ["N", 0.0, 0.5, 0.1769], ["N", 0.1667, 0.8333, 0.1769], ["N", 0.0, 0.0, 0.1769], ["N", 0.1667, 0.3333, 0.1769], ["N", 0.3333, 0.6667, 0.1769], ["N", 0.3333, 0.1667, 0.1769], ["N", 0.5, 0.5, 0.1769], ["N", 0.6667, 0.8333, 0.1769], ["N", 0.5, 0.0, 0.1769], ["N", 0.6667, 0.3333, 0.1769], ["N", 0.8333, 0.6667, 0.1769], ["N", 0.8333, 0.1667, 0.1769], ["Ga", 0.0, 0.5, 0.2179], ["Ga", 0.1667, 0.8333, 0.2179], ["Ga", 0.0, 0.0, 0.2179], ["Ga", 0.1667, 0.3333, 0.2179], ["Ga", 0.3333, 0.6667, 0.2179], ["Ga", 0.3333, 0.1667, 0.2179], ["Ga", 0.5, 0.5, 0.2179], ["Ga", 0.6667, 0.8333, 0.2179], ["Ga", 0.5, 0.0, 0.2179], ["Ga", 0.6667, 0.3333, 0.2179], ["Ga", 0.8333, 0.6667, 0.2179], ["Ga", 0.8333, 0.1667, 0.2179], ["N", 0.1667, 0.6667, 0.2314], ["N", 0.3333, 1.0, 0.2314], ["N", 0.1667, 0.1667, 0.2314], ["N", 0.3333, 0.5, 0.2314], ["N", 0.5, 0.8333, 0.2314], ["N", 0.5, 0.3333, 0.2314], ["N", 0.6667, 0.6667, 0.2314], ["N", 0.8333, 1.0, 0.2314], ["N", 0.6667, 0.1667, 0.2314], ["N", 0.8333, 0.5, 0.2314], ["N", 0.0, 0.8333, 0.2314], ["N", 1.0, 0.3333, 0.2314], ["H", 0.3333, 1.0, 0.2528], ["H", 0.1667, 0.1667, 0.2528], ["H", 0.3333, 0.5, 0.2528], ["H", 0.5, 0.8333, 0.2528], ["H", 0.6667, 0.6667, 0.2528], ["H", 0.6667, 0.1667, 0.2528], ["H", 0.8333, 0.5, 0.2528], ["H", 0.0, 0.8333, 0.2528], ["H", 1.0, 0.3333, 0.2528], ["O", 0.7311, 0.9011, 0.763], ["Ti", 0.3279, 0.9356, 0.7983], ["O", 0.2306, 0.3014, 0.7795], ["Ti", 0.505, 0.6532, 0.6466], ["O", 0.1707, 0.7598, 0.7914], ["Sr", 0.7998, 0.9648, 0.6615], ["O", 0.0261, 0.2422, 0.9096], ["O", 0.0847, 0.0743, 0.6953], ["O", 0.2884, 0.2601, 0.9019], ["O", 0.1667, 0.9748, 0.917], ["O", 0.1361, 0.8917, 0.7305], ["O", 0.3615, 0.6651, 0.6259], ["Ti", 0.1161, 0.5978, 0.8122], ["O", 0.9354, 0.7811, 0.8502], ["O", 0.3485, 0.1669, 0.6283], ["O", 0.3285, 0.6828, 0.9598], ["Ti", 0.4882, 0.8419, 0.9337], ["Ti", 0.4977, 0.1637, 0.6478], ["O", 0.6189, 0.9965, 0.9152], ["O", 0.8602, 0.1838, 0.6304], ["O", 0.0054, 0.4993, 0.9602], ["Ti", 0.1079, 0.9252, 0.6947], ["O", 0.9608, 0.7799, 0.6736], ["O", 0.9981, 0.2821, 0.8565], ["O", 0.4571, 0.9258, 0.7732], ["Ti", 0.3274, 0.2549, 0.8069], ["O", 0.6218, 0.6001, 0.8624], ["O", 0.5223, 0.8248, 0.724], ["Sr", 0.7557, 0.1618, 0.8752], ["O", 0.6345, 0.5557, 0.9161], ["O", 0.8624, 0.7206, 0.7797], ["O", 0.8814, 0.4271, 0.8744], ["O", 0.0077, 0.4971, 0.6279], ["Ti", 0.2064, 0.5134, 0.7026], ["Ti", 0.5623, 0.283, 0.7055], ["Sr", 0.2146, 0.1482, 0.742], ["O", 0.3273, 0.1847, 0.9604], ["O", 0.7926, 0.2645, 0.9202], ["O", 0.1431, 0.8225, 0.6232], ["Ti", 0.6235, 0.1585, 0.9381], ["O", 0.1388, 0.5057, 0.7455], ["Sr", 0.001, 0.6508, 0.7504], ["Ti", 0.3213, 0.1456, 0.9243], ["O", 0.2461, 0.4514, 0.875], ["O", 0.5137, 0.991, 0.9617], ["O", 0.6406, 0.8205, 0.6269], ["O", 0.7645, 0.9023, 0.8735], ["Ti", 0.055, 0.4601, 0.8748], ["O", 0.2137, 0.5107, 0.8023], ["Ti", 0.1626, 0.6722, 0.9371], ["Ti", 0.5419, 0.8269, 0.76], ["Ti", 0.0124, 0.3499, 0.6426], ["O", 0.6611, 0.7296, 0.8124], ["O", 0.4972, 0.3907, 0.8113], ["Ti", 0.8011, 0.8349, 0.7909], ["O", 0.6576, 0.826, 0.9612], ["O", 0.1336, 0.7968, 0.9626], ["O", 0.4811, 0.0079, 0.6294], ["Sr", 0.8122, 0.49, 0.9218], ["O", 0.9436, 0.4841, 0.8028], ["O", 0.9857, 0.9797, 0.6277], ["O", 0.0632, 0.0576, 0.87], ["O", 0.6541, 0.3002, 0.9622], ["Sr", 0.1715, 0.8476, 0.8726], ["O", 0.1079, 0.5063, 0.9142], ["O", 0.3605, 0.57, 0.6785], ["O", 0.3236, 0.7967, 0.9153], ["O", 0.6445, 0.3073, 0.629], ["O", 0.2964, 0.0852, 0.7919], ["Sr", 0.8482, 0.0085, 0.9277], ["O", 0.5092, 0.5276, 0.9643], ["Sr", 0.2745, 0.7736, 0.655], ["O", 0.8209, 0.6617, 0.9626], ["O", 0.4384, 0.1872, 0.7321], ["Sr", 0.0215, 0.2541, 0.8082], ["Sr", 0.4251, 0.5587, 0.8337], ["O", 0.1527, 0.3365, 0.626], ["Ti", 0.268, 0.4792, 0.7623], ["O", 0.2973, 0.4199, 0.7269], ["Sr", 0.339, 0.4808, 0.9249], ["Ti", 0.9908, 0.821, 0.6365], ["Ti", 0.0148, 0.8404, 0.9376], ["Sr", 0.5473, 0.5969, 0.7174], ["O", 0.1494, 0.3516, 0.9609], ["O", 0.4453, 0.6325, 0.7662], ["O", 0.8384, 0.6732, 0.6227], ["Ti", 0.6821, 0.7149, 0.8901], ["O", 0.5093, 0.5124, 0.6281], ["O", 0.4811, 0.313, 0.6751], ["O", 0.8493, 0.7964, 0.9164], ["O", 0.6933, 0.4638, 0.7125], ["O", 0.5469, 0.7239, 0.9142], ["Ti", 0.6639, 0.6617, 0.9473], ["Sr", 0.714, 0.5235, 0.6605], ["Ti", 0.9983, 0.3302, 0.9405], ["O", 0.271, 0.9758, 0.678], ["O", 0.997, 0.9628, 0.9616], ["Ti", 0.9161, 0.9301, 0.8509], ["O", 0.1351, 0.6178, 0.8511], ["O", 0.8631, 0.181, 0.9628], ["Ti", 0.1557, 0.2595, 0.8753], ["O", 0.0387, 0.7014, 0.9155], ["O", 0.5779, 0.1478, 0.6841], ["O", 0.3616, 0.937, 0.8332], ["O", 0.2328, 0.2659, 0.8369], ["O", 0.9197, 0.9959, 0.814], ["Sr", 0.3901, 0.9493, 0.7202], ["O", 0.491, 0.1602, 0.9147], ["Sr", 0.2541, 0.2643, 0.6627], ["O", 0.0676, 0.3711, 0.6798], ["O", 0.6435, 0.7047, 0.6736], ["O", 0.1901, 0.6636, 0.7006], ["Sr", 0.7616, 0.5624, 0.824]]}, "structure_after_r2scan": {"lattice_angstrom": [[9.567, 5.524, 0.0], [-9.567, 5.524, 0.0], [0.0, 0.0, 47.669]], "sites_fractional": [["Ga", 0.0, 0.5018, 0.588], ["Ga", 0.1683, 0.8334, 0.5854], ["Ga", 0.9986, 0.0013, 0.5881], ["Ga", 0.1671, 0.3348, 0.5876], ["Ga", 0.3365, 0.6662, 0.5889], ["Ga", 0.335, 0.1666, 0.5904], ["Ga", 0.5005, 0.4993, 0.589], ["Ga", 0.6616, 0.8319, 0.5894], ["Ga", 0.5, 0.0023, 0.59], ["Ga", 0.6667, 0.3333, 0.5894], ["Ga", 0.8298, 0.665, 0.5846], ["Ga", 0.8338, 0.1671, 0.5904], ["N", 0.1687, 0.6652, 0.5749], ["N", 0.3347, 0.0023, 0.575], ["N", 0.1679, 0.1666, 0.5761], ["N", 0.3348, 0.4993, 0.575], ["N", 0.4989, 0.8369, 0.5752], ["N", 0.5005, 0.3336, 0.5756], ["N", 0.6633, 0.6671, 0.5745], ["N", 0.8309, 0.9998, 0.5761], ["N", 0.6685, 0.1673, 0.5762], ["N", 0.832, 0.4976, 0.5747], ["N", 0.9999, 0.8351, 0.5739], ["N", 0.9985, 0.3327, 0.575], ["Ga", 0.1673, 0.6658, 0.534], ["Ga", 0.3347, 0.0014, 0.5342], ["Ga", 0.1675, 0.1667, 0.5346], ["Ga", 0.3338, 0.5001, 0.5342], ["Ga", 0.4998, 0.8344, 0.5345], ["Ga", 0.5001, 0.3335, 0.5347], ["Ga", 0.6651, 0.6668, 0.5339], ["Ga", 0.8325, 0.0001, 0.5347], ["Ga", 0.6671, 0.1665, 0.5349], ["Ga", 0.8329, 0.4985, 0.5338], ["Ga", 0.0002, 0.8343, 0.5334], ["Ga", 0.9993, 0.3327, 0.5343], ["N", 0.0, 0.5, 0.5207], ["N", 0.1667, 0.8333, 0.5207], ["N", 0.0, 0.0, 0.5207], ["N", 0.1667, 0.3333, 0.5207], ["N", 0.3333, 0.6667, 0.5207], ["N", 0.3333, 0.1667, 0.5207], ["N", 0.5, 0.5, 0.5207], ["N", 0.6667, 0.8333, 0.5207], ["N", 0.5, 0.0, 0.5207], ["N", 0.6667, 0.3333, 0.5207], ["N", 0.8333, 0.6667, 0.5207], ["N", 0.8333, 0.1667, 0.5207], ["Ga", 0.0, 0.5, 0.4796], ["Ga", 0.1667, 0.8333, 0.4796], ["Ga", 0.0, 0.0, 0.4796], ["Ga", 0.1667, 0.3333, 0.4796], ["Ga", 0.3333, 0.6667, 0.4796], ["Ga", 0.3333, 0.1667, 0.4796], ["Ga", 0.5, 0.5, 0.4796], ["Ga", 0.6667, 0.8333, 0.4796], ["Ga", 0.5, 0.0, 0.4796], ["Ga", 0.6667, 0.3333, 0.4796], ["Ga", 0.8333, 0.6667, 0.4796], ["Ga", 0.8333, 0.1667, 0.4796], ["N", 0.1667, 0.6667, 0.4662], ["N", 0.3333, 1.0, 0.4662], ["N", 0.1667, 0.1667, 0.4662], ["N", 0.3333, 0.5, 0.4662], ["N", 0.5, 0.8333, 0.4662], ["N", 0.5, 0.3333, 0.4662], ["N", 0.6667, 0.6667, 0.4662], ["N", 0.8333, 1.0, 0.4662], ["N", 0.6667, 0.1667, 0.4662], ["N", 0.8333, 0.5, 0.4662], ["N", 0.0, 0.8333, 0.4662], ["N", 1.0, 0.3333, 0.4662], ["Ga", 0.1667, 0.6667, 0.4251], ["Ga", 0.3333, 1.0, 0.4251], ["Ga", 0.1667, 0.1667, 0.4251], ["Ga", 0.3333, 0.5, 0.4251], ["Ga", 0.5, 0.8333, 0.4251], ["Ga", 0.5, 0.3333, 0.4251], ["Ga", 0.6667, 0.6667, 0.4251], ["Ga", 0.8333, 1.0, 0.4251], ["Ga", 0.6667, 0.1667, 0.4251], ["Ga", 0.8333, 0.5, 0.4251], ["Ga", 0.0, 0.8333, 0.4251], ["Ga", 1.0, 0.3333, 0.4251], ["N", 0.0, 0.5, 0.4117], ["N", 0.1667, 0.8333, 0.4117], ["N", 0.0, 0.0, 0.4117], ["N", 0.1667, 0.3333, 0.4117], ["N", 0.3333, 0.6667, 0.4117], ["N", 0.3333, 0.1667, 0.4117], ["N", 0.5, 0.5, 0.4117], ["N", 0.6667, 0.8333, 0.4117], ["N", 0.5, 0.0, 0.4117], ["N", 0.6667, 0.3333, 0.4117], ["N", 0.8333, 0.6667, 0.4117], ["N", 0.8333, 0.1667, 0.4117], ["Ga", 0.0, 0.5, 0.3707], ["Ga", 0.1667, 0.8333, 0.3707], ["Ga", 0.0, 0.0, 0.3707], ["Ga", 0.1667, 0.3333, 0.3707], ["Ga", 0.3333, 0.6667, 0.3707], ["Ga", 0.3333, 0.1667, 0.3707], ["Ga", 0.5, 0.5, 0.3707], ["Ga", 0.6667, 0.8333, 0.3707], ["Ga", 0.5, 0.0, 0.3707], ["Ga", 0.6667, 0.3333, 0.3707], ["Ga", 0.8333, 0.6667, 0.3707], ["Ga", 0.8333, 0.1667, 0.3707], ["N", 0.1667, 0.6667, 0.3572], ["N", 0.3333, 1.0, 0.3572], ["N", 0.1667, 0.1667, 0.3572], ["N", 0.3333, 0.5, 0.3572], ["N", 0.5, 0.8333, 0.3572], ["N", 0.5, 0.3333, 0.3572], ["N", 0.6667, 0.6667, 0.3572], ["N", 0.8333, 1.0, 0.3572], ["N", 0.6667, 0.1667, 0.3572], ["N", 0.8333, 0.5, 0.3572], ["N", 0.0, 0.8333, 0.3572], ["N", 1.0, 0.3333, 0.3572], ["H", 0.3333, 1.0, 0.3358], ["H", 0.1667, 0.1667, 0.3358], ["H", 0.3333, 0.5, 0.3358], ["H", 0.5, 0.8333, 0.3358], ["H", 0.6667, 0.6667, 0.3358], ["H", 0.6667, 0.1667, 0.3358], ["H", 0.8333, 0.5, 0.3358], ["H", 0.0, 0.8333, 0.3358], ["H", 1.0, 0.3333, 0.3358], ["Ga", 0.0006, 0.5003, 0.0002], ["Ga", 0.1649, 0.8306, 0.001], ["Ga", 0.0009, 0.9983, 0.9998], ["Ga", 0.1658, 0.3358, 0.9995], ["Ga", 0.3329, 0.6667, 0.9989], ["Ga", 0.3328, 0.1693, 0.9987], ["Ga", 0.5014, 0.5016, 0.0005], ["Ga", 0.6664, 0.8344, 0.0004], ["Ga", 0.5006, 0.9979, 0.0004], ["Ga", 0.6652, 0.3295, 0.9997], ["Ga", 0.834, 0.6667, 0.0009], ["Ga", 0.8373, 0.1687, 0.0014], ["N", 0.1676, 0.6656, 0.0138], ["N", 0.3332, 0.0014, 0.0122], ["N", 0.1662, 0.1684, 0.0126], ["N", 0.334, 0.501, 0.0129], ["N", 0.4987, 0.8313, 0.0136], ["N", 0.5002, 0.3336, 0.0129], ["N", 0.668, 0.6682, 0.014], ["N", 0.8347, 0.9995, 0.0134], ["N", 0.6672, 0.1645, 0.0138], ["N", 0.832, 0.4981, 0.0129], ["N", 0.0001, 0.8323, 0.0143], ["N", 0.0019, 0.3363, 0.0145], ["Ga", 0.167, 0.6662, 0.0544], ["Ga", 0.3334, 0.0006, 0.0539], ["Ga", 0.1666, 0.1672, 0.0539], ["Ga", 0.3332, 0.5004, 0.054], ["Ga", 0.4996, 0.8327, 0.0544], ["Ga", 0.5001, 0.3334, 0.0541], ["Ga", 0.6669, 0.6671, 0.0546], ["Ga", 0.8336, 0.9997, 0.0543], ["Ga", 0.6668, 0.1664, 0.0545], ["Ga", 0.8332, 0.4996, 0.0542], ["Ga", 0.9999, 0.8333, 0.0547], ["Ga", 0.0007, 0.3341, 0.0547], ["N", 0.0, 0.5, 0.0679], ["N", 0.1667, 0.8333, 0.0679], ["N", 0.0, 0.0, 0.0679], ["N", 0.1667, 0.3333, 0.0679], ["N", 0.3333, 0.6667, 0.0679], ["N", 0.3333, 0.1667, 0.0679], ["N", 0.5, 0.5, 0.0679], ["N", 0.6667, 0.8333, 0.0679], ["N", 0.5, 0.0, 0.0679], ["N", 0.6667, 0.3333, 0.0679], ["N", 0.8333, 0.6667, 0.0679], ["N", 0.8333, 0.1667, 0.0679], ["Ga", 0.0, 0.5, 0.109], ["Ga", 0.1667, 0.8333, 0.109], ["Ga", 0.0, 0.0, 0.109], ["Ga", 0.1667, 0.3333, 0.109], ["Ga", 0.3333, 0.6667, 0.109], ["Ga", 0.3333, 0.1667, 0.109], ["Ga", 0.5, 0.5, 0.109], ["Ga", 0.6667, 0.8333, 0.109], ["Ga", 0.5, 0.0, 0.109], ["Ga", 0.6667, 0.3333, 0.109], ["Ga", 0.8333, 0.6667, 0.109], ["Ga", 0.8333, 0.1667, 0.109], ["N", 0.1667, 0.6667, 0.1224], ["N", 0.3333, 1.0, 0.1224], ["N", 0.1667, 0.1667, 0.1224], ["N", 0.3333, 0.5, 0.1224], ["N", 0.5, 0.8333, 0.1224], ["N", 0.5, 0.3333, 0.1224], ["N", 0.6667, 0.6667, 0.1224], ["N", 0.8333, 1.0, 0.1224], ["N", 0.6667, 0.1667, 0.1224], ["N", 0.8333, 0.5, 0.1224], ["N", 0.0, 0.8333, 0.1224], ["N", 1.0, 0.3333, 0.1224], ["Ga", 0.1667, 0.6667, 0.1635], ["Ga", 0.3333, 1.0, 0.1635], ["Ga", 0.1667, 0.1667, 0.1635], ["Ga", 0.3333, 0.5, 0.1635], ["Ga", 0.5, 0.8333, 0.1635], ["Ga", 0.5, 0.3333, 0.1635], ["Ga", 0.6667, 0.6667, 0.1635], ["Ga", 0.8333, 1.0, 0.1635], ["Ga", 0.6667, 0.1667, 0.1635], ["Ga", 0.8333, 0.5, 0.1635], ["Ga", 0.0, 0.8333, 0.1635], ["Ga", 1.0, 0.3333, 0.1635], ["N", 0.0, 0.5, 0.1769], ["N", 0.1667, 0.8333, 0.1769], ["N", 0.0, 0.0, 0.1769], ["N", 0.1667, 0.3333, 0.1769], ["N", 0.3333, 0.6667, 0.1769], ["N", 0.3333, 0.1667, 0.1769], ["N", 0.5, 0.5, 0.1769], ["N", 0.6667, 0.8333, 0.1769], ["N", 0.5, 0.0, 0.1769], ["N", 0.6667, 0.3333, 0.1769], ["N", 0.8333, 0.6667, 0.1769], ["N", 0.8333, 0.1667, 0.1769], ["Ga", 0.0, 0.5, 0.2179], ["Ga", 0.1667, 0.8333, 0.2179], ["Ga", 0.0, 0.0, 0.2179], ["Ga", 0.1667, 0.3333, 0.2179], ["Ga", 0.3333, 0.6667, 0.2179], ["Ga", 0.3333, 0.1667, 0.2179], ["Ga", 0.5, 0.5, 0.2179], ["Ga", 0.6667, 0.8333, 0.2179], ["Ga", 0.5, 0.0, 0.2179], ["Ga", 0.6667, 0.3333, 0.2179], ["Ga", 0.8333, 0.6667, 0.2179], ["Ga", 0.8333, 0.1667, 0.2179], ["N", 0.1667, 0.6667, 0.2314], ["N", 0.3333, 1.0, 0.2314], ["N", 0.1667, 0.1667, 0.2314], ["N", 0.3333, 0.5, 0.2314], ["N", 0.5, 0.8333, 0.2314], ["N", 0.5, 0.3333, 0.2314], ["N", 0.6667, 0.6667, 0.2314], ["N", 0.8333, 1.0, 0.2314], ["N", 0.6667, 0.1667, 0.2314], ["N", 0.8333, 0.5, 0.2314], ["N", 0.0, 0.8333, 0.2314], ["N", 1.0, 0.3333, 0.2314], ["H", 0.3333, 1.0, 0.2528], ["H", 0.1667, 0.1667, 0.2528], ["H", 0.3333, 0.5, 0.2528], ["H", 0.5, 0.8333, 0.2528], ["H", 0.6667, 0.6667, 0.2528], ["H", 0.6667, 0.1667, 0.2528], ["H", 0.8333, 0.5, 0.2528], ["H", 0.0, 0.8333, 0.2528], ["H", 1.0, 0.3333, 0.2528], ["O", 0.7236, 0.8955, 0.7628], ["Ti", 0.3082, 0.9289, 0.8009], ["O", 0.2106, 0.2922, 0.7797], ["Ti", 0.4997, 0.6481, 0.6472], ["O", 0.1431, 0.7588, 0.7939], ["Sr", 0.8046, 0.9618, 0.6617], ["O", 0.0364, 0.2407, 0.9114], ["O", 0.0735, 0.0737, 0.6957], ["O", 0.2914, 0.2648, 0.9011], ["O", 0.1716, 0.9766, 0.9175], ["O", 0.1007, 0.8769, 0.7331], ["O", 0.3586, 0.6665, 0.6269], ["Ti", 0.0822, 0.5891, 0.8119], ["O", 0.8519, 0.7525, 0.8603], ["O", 0.353, 0.1738, 0.6288], ["O", 0.3271, 0.6815, 0.9599], ["Ti", 0.4831, 0.8351, 0.9339], ["Ti", 0.5114, 0.1825, 0.6472], ["O", 0.6021, 0.9899, 0.9144], ["O", 0.8586, 0.1787, 0.6299], ["O", 0.0078, 0.5006, 0.961], ["Ti", 0.0882, 0.9191, 0.6968], ["O", 0.946, 0.7811, 0.6739], ["O", 0.9708, 0.2669, 0.8585], ["O", 0.4343, 0.9125, 0.7769], ["Ti", 0.3095, 0.2516, 0.8075], ["O", 0.5761, 0.6032, 0.8598], ["O", 0.502, 0.8108, 0.7298], ["Sr", 0.7184, 0.145, 0.8738], ["O", 0.6507, 0.5656, 0.9117], ["O", 0.7967, 0.6945, 0.7892], ["O", 0.855, 0.4206, 0.8728], ["O", 0.9981, 0.4897, 0.6268], ["Ti", 0.199, 0.5136, 0.7013], ["Ti", 0.5614, 0.2768, 0.7062], ["Sr", 0.212, 0.1504, 0.7415], ["O", 0.3311, 0.1864, 0.9603], ["O", 0.7869, 0.2504, 0.9191], ["O", 0.1486, 0.8229, 0.6241], ["Ti", 0.6176, 0.1542, 0.9375], ["O", 0.1265, 0.5094, 0.7414], ["Sr", 0.9351, 0.6411, 0.7561], ["Ti", 0.3213, 0.1485, 0.9241], ["O", 0.2249, 0.444, 0.8745], ["O", 0.5132, 0.9894, 0.9616], ["O", 0.6395, 0.8178, 0.6275], ["O", 0.7544, 0.9195, 0.8757], ["Ti", 0.0273, 0.4453, 0.8747], ["O", 0.1665, 0.4925, 0.7998], ["Ti", 0.1542, 0.6694, 0.9384], ["Ti", 0.5247, 0.813, 0.7664], ["Ti", 0.0076, 0.3474, 0.642], ["O", 0.5815, 0.7699, 0.8067], ["O", 0.4773, 0.3917, 0.8123], ["Ti", 0.756, 0.8309, 0.7951], ["O", 0.6588, 0.8281, 0.9613], ["O", 0.134, 0.7963, 0.9629], ["O", 0.4925, 0.0245, 0.6285], ["Sr", 0.8113, 0.4827, 0.9232], ["O", 0.9064, 0.492, 0.8022], ["O", 0.9875, 0.9763, 0.6274], ["O", 0.06, 0.0517, 0.8711], ["O", 0.6567, 0.2996, 0.9616], ["Sr", 0.1866, 0.8408, 0.8769], ["O", 0.0833, 0.4966, 0.9136], ["O", 0.3574, 0.5487, 0.6783], ["O", 0.3154, 0.7817, 0.9145], ["O", 0.6545, 0.3249, 0.6285], ["O", 0.2862, 0.0822, 0.7931], ["Sr", 0.8388, 0.0126, 0.9277], ["O", 0.5195, 0.53, 0.962], ["Sr", 0.3103, 0.8142, 0.6549], ["O", 0.8243, 0.6696, 0.9617], ["O", 0.4312, 0.1731, 0.7314], ["Sr", 0.0047, 0.2375, 0.8101], ["Sr", 0.3852, 0.5572, 0.8311], ["O", 0.152, 0.3364, 0.6263], ["Ti", 0.2401, 0.4677, 0.7608], ["O", 0.2786, 0.4084, 0.7267], ["Sr", 0.3392, 0.4862, 0.9234], ["Ti", 0.9936, 0.8194, 0.637], ["Ti", 0.0093, 0.8443, 0.938], ["Sr", 0.5287, 0.5961, 0.7183], ["O", 0.1576, 0.3602, 0.9611], ["O", 0.4145, 0.6118, 0.7673], ["O", 0.8422, 0.6715, 0.6231], ["Ti", 0.6827, 0.7101, 0.886], ["O", 0.5102, 0.5123, 0.6282], ["O", 0.4852, 0.3167, 0.676], ["O", 0.8531, 0.8112, 0.9177], ["O", 0.6925, 0.4575, 0.7154], ["O", 0.5536, 0.7259, 0.9153], ["Ti", 0.6686, 0.6711, 0.9445], ["Sr", 0.7168, 0.5317, 0.6627], ["Ti", 0.0037, 0.3318, 0.9414], ["O", 0.2533, 0.9676, 0.6822], ["O", 0.0007, 0.9714, 0.9618], ["Ti", 0.899, 0.9333, 0.8552], ["O", 0.111, 0.6044, 0.8505], ["O", 0.8686, 0.1866, 0.9634], ["Ti", 0.1456, 0.2546, 0.8778], ["O", 0.0333, 0.7016, 0.9165], ["O", 0.5862, 0.1564, 0.6823], ["O", 0.3471, 0.9321, 0.8358], ["O", 0.2095, 0.2588, 0.8365], ["O", 0.8868, 0.9817, 0.8179], ["Sr", 0.3538, 0.9157, 0.7254], ["O", 0.4897, 0.1621, 0.9135], ["Sr", 0.2561, 0.2701, 0.664], ["O", 0.0566, 0.3722, 0.6794], ["O", 0.637, 0.7045, 0.6749], ["O", 0.2135, 0.6771, 0.6969], ["Sr", 0.7277, 0.5317, 0.8301]]}, "definitions": "The barrier for holes is the channel's valence edge less the insulator's, and that for electrons is the insulator's conduction edge less the channel's. By our own rule, the glass's valence edge passes over one filled level for every 20 anions, which in oxides usually puts it 0.2 to 0.7 eV under the highest, and with nitrogen can put it further. Its conduction edge passes over up to as many empty levels that are spread over fewer than ten atoms.", "run_times": ["r²SCAN and HSE06 on the channel's crystal (4 atoms): 11 s on 16 vCPUs (Intel Xeon).", "melt, quench and vibrations of the glass with PET-MAD, 6 runs (104 atoms): 2,027 to 2,237 s each on 4 vCPUs (AMD EPYC).", "r²SCAN relaxation of the glass in the DFT code, 6 runs (104 atoms): 113 to 345 s each on 16 vCPUs (AMD EPYC).", "levels of the glass in the DFT code, once with HSE06 and twice with dielectric-dependent PBE0, 6 runs (104 atoms): 245 to 674 s each on 16 vCPUs (AMD EPYC, Intel Xeon).", "melt and quench of the insulator on the channel with PET-MAD, 10 runs (281 atoms): 1,000 to 1,819 s each on 16 vCPUs (AMD EPYC).", "r²SCAN relaxation of the stack in the DFT code, 10 runs (371 atoms): 382 to 2,041 s each on 16 vCPUs (AMD EPYC, Intel Xeon)."]}